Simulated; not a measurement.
{"formula": "Sc4COS2", "space_group": "P2/m", "property": "band gap", "method": {"name": "HSE06, without phonons or spin–orbit coupling", "program": "dft", "known_error": "In our tests HSE06 closed several narrow gaps, of up to 0.3 eV, and an optical one of 0.75 eV. A zero can also be false where the real crystal has a lower symmetry."}, "notes": ["The calculation keeps the crystal's symmetry, so it could miss a gap that needs orbitals or charges to order, or atoms to pair."], "values": {"band_gap_eV": 0.0}, "structure": {"cell": {"a": 5.906, "b": 3.421, "c": 6.134, "beta": 108.67}, "sites": [["Sc", "2m", 0.2542, 0, 0.7906], ["Sc", "2n", 0.2297, 0.5, 0.2084], ["C", "1a", 0, 0, 0], ["O", "1e", 0.5, 0.5, 0], ["S", "1f", 0, 0.5, 0.5], ["S", "1g", 0.5, 0, 0.5]], "relaxed_in": "r²SCAN", "starting_structure": "a calculated one from the Alexandria database"}, "ground_state": {"method": "r²SCAN", "program": "dft", "energy_above_hull_meV_per_atom": 67, "band_gap_eV": 0.0, "magnetic_order": "none"}, "run_times": {"this_property": ["HSE06 single point with band energies (8 atoms, 128 k-points, bands at 6 k-points): 17 s on 16 vCPUs (AMD EPYC)."]}}